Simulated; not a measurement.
{"property": "core-level binding energies and their shifts (XPS)", "surface": "hydroxylated anatase TiO₂(001), with 4.7 terminal OH per nm²", "species": "What this step leaves on the surface.", "step": "Co-reactant's ligand exchange, on hydroxylated anatase TiO₂(001), with 4.7 terminal OH per nm²: first TiBr₄ binds at O–H and loses Br as HBr; and in this step H₂O replaces the grafted group's Br with OH, releasing HBr", "equation": "O–TiBr₃* + H₂O → O–TiBr₂(OH)* + HBr", "notation": "A star marks what is bound to the surface. The atoms before a grafted atom count the surface's hydrogens that its ligands have taken, and it may be bonded to more.", "molecules": ["TiBr₄, titanium tetrabromide", "H₂O, water", "HBr, hydrogen bromide"], "structure_from": "r²SCAN+rVV10 in our DFT code relaxed it, after a search with a learned potential. In that functional the step's energy is -0.18 eV, where a negative one is downhill. That doesn't show that the step occurs, and the product may have lower forms.", "series": ["Core levels after a step on several surfaces: first TiBr₄ binds at X–H and loses Br as HBr; and in this step H₂O replaces the grafted group's Br with OH, releasing HBr, changing the surface", "Core levels after a step on hydroxylated anatase TiO₂(001), with 4.7 terminal OH per nm²: first TiL₄ binds at O–H and loses L as HL; and in this step H₂O replaces the grafted group's L with OH, releasing HL, changing the ligand L"], "slab": "The slab was cut from the bulk crystal, with 4 trilayers, of which the lowest 2 are held. Split water has opened every third row of its Ti–O–Ti bridges, at places that were sought with the learned potential PET-MAD and ranked in r²SCAN+rVV10. Its back has the same ending, which is held too. Here its cell has 79 O, 37 Ti, 12 H and 2 Br in all, on 1.28 nm², which makes 0.78 of the added species per nm². The spacing of the opened rows is this cell's, and the slab leaves out the real clean face's reconstruction. One OH in six gives no hydrogen bond.", "definition": "A binding energy is the energy that takes one electron out of that atom's core shell, with the other electrons relaxed and the nuclei held, as in the main line of an X-ray photoelectron spectrum (XPS). It counts from the clean face's vacuum level, with the substrate's own lines held where they are on the clean face, as spectra are aligned in practice. A measured spectrum counts from the sample's Fermi level, and so lies several eV lower, so it's the distances between the lines here, the substrate's included, that compare with one. A shift is this line less the other, so that a positive one is a higher binding energy. Its initial-state part is the change in the depth of the shell's Kohn–Sham level without a hole, and its final-state part is the rest, which is negative where the hole is better screened. Satellites, multiplets and vibrations are left out.", "method": "Plane-wave PAW DFT in VASP 6.6.1, in r²SCAN, HSE06 and PBEsol, all on that one structure, with a cutoff of 450 eV, real-space projectors, Gaussian smearing of 0.05 eV, a shifted 2×2 mesh, and the Coulomb kernel cut off across the vacuum. The PAW files are O, Ti_sv, H and Br_GW. Each energy is the difference of two self-consistent total energies, with and without the hole (ΔSCF). The hole is spherical and has no spin, and the rest of the core is frozen. The runs have no spin. The electron leaves the slab. Our own classical correction turns the thin slab, with a hole in every cell, into a thick solid with one hole. It treats the hole as a charge in a layered dielectric (after Komsa and Pasquarello, Phys. Rev. Lett. 110, 095505, 2013), whose permittivity is the slab's own answer to a field in r²SCAN. With a hole the bands' fillings are held, with few or no empty bands, so VASP's warnings of too few bands and of their order are expected. The energy is minimised until a step gains under 3 meV, or for at most 16 steps (twice, if those still gain over 30), in PBEsol from the ground state's orbitals, and then in each other functional from the last one's. That aims at the state which grows out of the ground state, though where the hole pulls an empty level down, electrons can drift into it. HSE06 took one point of that mesh, plus r²SCAN's change from there to the whole mesh. Charges are Bader's, from critic2, and count the hole's own. They're only a rough guide to a shift, since a hole makes its atom's basin swell, and the border between two atoms of one element moves easily. So a species' gain of Bader electrons overstates what the hole draws from the slab, most of all where its atom is bonded to the surface. A bond here is a distance within about 0.4 Å of the sum of two covalent radii.", "scale": "The calculation gives only differences, so each functional is made to match one measured line of each element, which no shift depends on: Ti 2p3/2 at 453.8 eV from the Fermi level in titanium (as given by the X-Ray Data Booklet), with HSE06 made to match r²SCAN on TiCl4 gas instead; O 1s at 539.9 eV in H2O gas (as given by Ozaki et al., 2016); Br 3d5/2 at 77.36 eV in HBr gas (as given by Beach, 1985). ", "known_errors": "Our lab check was on OH, water and small molecules on oxides, half of them on TiO₂. r²SCAN missed 14 measured shifts between two lines of one element in one sample by 0.30 eV on average, or 11% of their mean size (HSE06 by 0.31 eV and PBEsol by 0.29 eV), and by 1.1 at most, and had the right sign in 14 of the 14 of 0.2 eV or more. It missed 4 distances between lines of unlike elements by 0.34 eV on average, or 0.16% (HSE06 by 0.26 eV and PBEsol by 0.53 eV), and by 0.5 at most. That met our own marks. It had no case like this one, with such a species on this sort of substrate, so these values' errors may be larger. A transition metal's own line in a compound is less sure: r²SCAN missed 6 measured shifts of Ti, Cr, Fe and Co between gases by 0.45 eV on average, or 18% (HSE06 by 0.30 eV). The scale of Ti is set in a metallic crystal, and carries over to other materials less well. On such scales r²SCAN's binding energies of gases were off from measurements by -0.1 to +0.1 eV for Sn, -1.2 to -0.3 eV for Ti, -1.1 to -0.3 eV for Cr, +0.3 to +0.4 eV for Fe and +0.2 to +0.9 eV for Co (at most 0.3%), and no other element was tested. A distance between such a line and another element's has that error too, and shifts between like compounds should be surer. On the molecules by which we chose the PAW files, r²SCAN's shifts differed on average from those of all-electron PySCF, whose whole core relaxes, by 0.09 eV for Ti (3%; 3 molecules; 0.10 eV in the final-state part alone), 0.03 eV for O (2%; 8 molecules; 0.05 eV in the final-state part alone) and 0.08 eV for Br (3%; 4 molecules; 0.01 eV in the final-state part alone). In tests on a few insulators and semiconductors, a line moved by 0.03 eV on average and 0.16 at most with the holes twice as far apart, at the same coverage (21 holes, in PBEsol); by 0.03 eV on average and 0.10 at most with a thicker slab (9 holes, in PBEsol); by 0.01 eV on average and 0.08 at most with a finer k-mesh (15 holes, in PBEsol); by 0.03 eV on average and 0.13 at most with a cutoff of 600 eV and exact projectors (9 holes, in r²SCAN). Between our thin slabs of one compound, the distance of the substrate's own lines from each other varies by up to about 0.4 eV (0.7 in SrTiO₃). No shift of a surface species from a free molecule was checked against measurements, and such a one also has the error of the face's vacuum level. The lines are for this coverage, and include the field of the species in the other cells. In three PBEsol tests outside metals, a quarter of the coverage moved a line by 0.14 to 0.37 eV, or 14 to 27% of the species' change to the vacuum level. A line also depends on its structure: bonds 0.02 Å shorter moved one molecule's Hf 4f by 0.22 eV.", "not_calculated": "The lines of 1 further sort of atom in or beside the species.", "substrate": {"about": "Its own lines are of a hole on one atom near the clean slab's middle, which is only 5 Å under its outermost atoms, moved by their initial-state shifts to the mean of that element's atoms there.", "binding_energy_eV": {"Ti 2p3/2": {"r²SCAN": 463.5, "HSE06": 463.84, "PBEsol": 463.03}, "O 1s": {"r²SCAN": 535.65, "HSE06": 535.76, "PBEsol": 535.69}}, "standard_deviation_of_those_atoms'_levels_in_r²SCAN_eV": {"Ti": 0.06, "O": 0.12}, "electronic_permittivity_in_the_slab's_middle_in_r²SCAN": 5.7, "change_of_the_vacuum_level_from_the_clean_face's_in_r²SCAN_eV": 0.13}, "lines": [{"line": "Ti 2p3/2", "atom": "Ti1", "which_is": "Ti in Br2HOTi, bonded to O and 2 Br, and to 2 O of the surface", "atoms_like_it_with_itself": 1, "bond_lengths_ang": {"O": [2.03], "Br": [2.36, 2.36], "surface O": [1.8, 1.97]}, "height_over_the_clean_face's_outermost_heavy_atom_ang": 0.8, "binding_energy_eV": {"r²SCAN": 462.88, "HSE06": 462.98, "PBEsol": 462.48}, "shifts": [{"from": "the substrate's own line", "eV": {"r²SCAN": -0.62, "HSE06": -0.86, "PBEsol": -0.56}, "initial-state_part_in_r²SCAN_eV": -0.75, "final-state_part_in_r²SCAN_eV": 0.13}, {"from": "free TiBr4's Ti bonded to 4 Br", "eV": {"r²SCAN": -1.26, "HSE06": -1.11, "PBEsol": -1.28}, "initial-state_part_in_r²SCAN_eV": -0.38, "final-state_part_in_r²SCAN_eV": -0.88}], "in_r²SCAN": {"bader_charge_without_and_with_the_hole_e": [2.08, 1.83], "species'_gain_of_bader_electrons_with_the_hole": 0.55, "correction_for_the_hole's_images_already_included_eV": 2.73}}, {"line": "O 1s", "atom": "O2", "which_is": "O in Br2HOTi, bonded to H and Ti, and to Ti of the surface", "atoms_like_it_with_itself": 1, "bond_lengths_ang": {"H": [0.96], "Ti": [2.03], "surface Ti": [1.96]}, "height_over_the_clean_face's_outermost_heavy_atom_ang": 0.4, "binding_energy_eV": {"r²SCAN": 537.29, "HSE06": 537.39, "PBEsol": 537.24}, "shifts": [{"from": "the substrate's own line", "eV": {"r²SCAN": 1.64, "HSE06": 1.63, "PBEsol": 1.55}, "initial-state_part_in_r²SCAN_eV": 0.35, "final-state_part_in_r²SCAN_eV": 1.29}, {"from": "free H2O's O bonded to 2 H", "eV": {"r²SCAN": -2.61, "HSE06": -2.51, "PBEsol": -2.66}, "initial-state_part_in_r²SCAN_eV": 1.04, "final-state_part_in_r²SCAN_eV": -3.65}], "in_r²SCAN": {"bader_charge_without_and_with_the_hole_e": [-1.26, -0.8], "species'_gain_of_bader_electrons_with_the_hole": 0.3, "correction_for_the_hole's_images_already_included_eV": 2.62}}, {"line": "Br 3d5/2", "atom": "Br3", "which_is": "Br in Br2HOTi, bonded to Ti", "atoms_like_it_with_itself": 2, "bond_lengths_ang": {"Ti": [2.36]}, "height_over_the_clean_face's_outermost_heavy_atom_ang": 2.2, "binding_energy_eV": {"r²SCAN": 74.27, "HSE06": 74.35, "PBEsol": 74.27}, "shifts": [{"from": "free TiBr4's Br bonded to Ti", "eV": {"r²SCAN": -1.77, "HSE06": -1.73, "PBEsol": -1.78}, "initial-state_part_in_r²SCAN_eV": -0.78, "final-state_part_in_r²SCAN_eV": -0.99}], "in_r²SCAN": {"bader_charge_without_and_with_the_hole_e": [-0.51, 0.14], "species'_gain_of_bader_electrons_with_the_hole": 0.25, "correction_for_the_hole's_images_already_included_eV": 2.86}}, {"line": "Ti 2p3/2", "atom": "Ti4", "which_is": "surface Ti bonded to 5 O, and to O of the species", "atoms_like_it_with_itself": 1, "bond_lengths_ang": {"O": [1.82, 1.92, 1.93, 2.07, 2.09], "species O": [1.96]}, "height_over_the_clean_face's_outermost_heavy_atom_ang": -1.5, "doubt": "Its energy was slow to settle, probably as electrons drifted into a level that the hole pulls down. So every functional's value may include some or all of that transfer, and a measured line may be split, or lie higher. ", "binding_energy_eV": {"r²SCAN": 463.57, "HSE06": 463.91, "PBEsol": 463.09}, "shifts": [{"from": "the substrate's own line", "eV": {"r²SCAN": 0.07, "HSE06": 0.07, "PBEsol": 0.06}, "initial-state_part_in_r²SCAN_eV": -0.02, "final-state_part_in_r²SCAN_eV": 0.09}], "in_r²SCAN": {"bader_charge_without_and_with_the_hole_e": [2.35, 2.13], "correction_for_the_hole's_images_already_included_eV": 2.44}}, {"line": "O 1s", "atom": "O5", "which_is": "surface O bonded to 2 Ti, and to Ti of the species", "atoms_like_it_with_itself": 1, "bond_lengths_ang": {"Ti": [1.86, 2.09], "species Ti": [1.97]}, "height_over_the_clean_face's_outermost_heavy_atom_ang": -1.1, "binding_energy_eV": {"r²SCAN": 535.82, "HSE06": 535.9, "PBEsol": 535.86}, "shifts": [{"from": "the substrate's own line", "eV": {"r²SCAN": 0.16, "HSE06": 0.15, "PBEsol": 0.18}, "initial-state_part_in_r²SCAN_eV": 0.02, "final-state_part_in_r²SCAN_eV": 0.14}], "in_r²SCAN": {"bader_charge_without_and_with_the_hole_e": [-1.15, -0.75], "correction_for_the_hole's_images_already_included_eV": 2.52}}, {"line": "O 1s", "atom": "O6", "which_is": "surface O bonded to Ti, and to Ti of the species", "atoms_like_it_with_itself": 1, "bond_lengths_ang": {"Ti": [1.85], "species Ti": [1.8]}, "height_over_the_clean_face's_outermost_heavy_atom_ang": 0.4, "binding_energy_eV": {"r²SCAN": 535.57, "HSE06": 535.65, "PBEsol": 535.66}, "shifts": [{"from": "the substrate's own line", "eV": {"r²SCAN": -0.08, "HSE06": -0.11, "PBEsol": -0.03}, "initial-state_part_in_r²SCAN_eV": -0.23, "final-state_part_in_r²SCAN_eV": 0.15}], "in_r²SCAN": {"bader_charge_without_and_with_the_hole_e": [-1.05, -0.69], "correction_for_the_hole's_images_already_included_eV": 2.62}}, {"line": "O 1s", "atom": "O7", "which_is": "surface O bonded to H and 2 Ti", "atoms_like_it_with_itself": 1, "bond_lengths_ang": {"H": [0.97], "Ti": [1.92, 2.23]}, "height_over_the_clean_face's_outermost_heavy_atom_ang": -1.0, "binding_energy_eV": {"r²SCAN": 537.05, "HSE06": 537.13, "PBEsol": 536.97}, "shifts": [{"from": "the substrate's own line", "eV": {"r²SCAN": 1.39, "HSE06": 1.38, "PBEsol": 1.28}, "initial-state_part_in_r²SCAN_eV": 0.23, "final-state_part_in_r²SCAN_eV": 1.16}], "in_r²SCAN": {"bader_charge_without_and_with_the_hole_e": [-1.28, -0.82], "correction_for_the_hole's_images_already_included_eV": 2.44}}], "agreement_of_the_functionals": {"shifts_whose_sign_they_agree_on": 7, "shifts_whose_sign_they_disagree_on": 0, "other_shifts_within_0.1_eV_of_zero_in_one_or_more": 2, "their_mean_span": "0.11 eV, or 10% of the shifts' mean size"}, "clean_face's_top_atoms'_binding_energies_in_r²SCAN_eV": ["O bonded to H and Ti, 0.1 Å deep: 536.17", "O bonded to H and Ti, 0.1 Å deep: 536.97", "Ti bonded to 5 O, 1.7 Å deep: 463.21", "O bonded to 2 Ti, 0.9 Å deep: 535.73", "O bonded to 3 Ti, 1.9 Å deep: 535.79", "O bonded to 3 Ti, 3.5 Å deep: 535.63"], "structure": {"about": "In Å, with z along the outward normal. The atoms with lines are numbered, and the rest of the species and the slab's nearest atoms follow.", "cell_ang": [[11.325, 0.0, 0.0], [0.0, 11.325, 0.0], [0.0, 0.0, 24.0]], "atoms": ["Ti1 0.00 0.00 0.00", "O2 0.00 -1.98 -0.42", "Br3 -1.95 -0.14 1.33", "Ti4 -0.01 -2.22 -2.36", "O5 0.01 -0.17 -1.96", "O6 -0.02 1.74 -0.46", "O7 0.00 3.84 -1.86", "Br 1.98 -0.10 1.29", "H -0.01 -2.72 0.18", "H -0.01 3.70 -0.90", "O -0.03 -4.00 -2.00", "Ti -0.01 1.66 -2.31", "O 1.84 -2.07 -2.85", "Ti -0.01 5.61 -2.61", "O -1.86 -2.05 -2.86", "O -0.01 -2.06 -4.42", "O -1.95 5.57 -2.84", "O 1.90 5.62 -2.86", "O -1.89 1.71 -2.80", "O 1.90 1.75 -2.78", "Ti 1.82 -1.99 -4.82", "O -0.02 5.50 -4.44", "Ti -1.84 -1.99 -4.83", "O 0.00 1.84 -4.37", "O 3.70 -0.34 -1.81", "O -3.72 -0.35 -1.78"]}, "run_times": ["the ground state of a slab in VASP, in PBEsol and then r²SCAN, with its answer to a field (130 atoms): 1,675 s on 16 vCPUs (AMD EPYC).", "the ground state of a slab in VASP, in PBEsol and then r²SCAN and then HSE06 (130 atoms): 3,948 s on 16 vCPUs (AMD EPYC).", "a core hole of a slab in VASP, in PBEsol and then r²SCAN, 7 runs (130 atoms): 613 to 1,001 s each on 16 vCPUs (AMD EPYC).", "a core hole of a slab in VASP, in PBEsol and then r²SCAN and then HSE06, 7 runs (130 atoms): 2,300 to 2,925 s each on 16 vCPUs (AMD EPYC)."]}